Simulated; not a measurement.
{"formula": "V2GeN", "space_group": "P6_3/mmc", "property": "Bader charges", "method": {"name": "r²SCAN, with Bader's analysis of the density", "program": "our DFT code", "known_error": "In our tests on over 100 crystals, our DFT code's and VASP's mean charges of an element differed by 0.01 e in the median, and by about 0.3 e at most, in perchlorates, where our DFT code's match a calculation with all the electrons."}, "notes": ["A Bader charge is not an oxidation state: in a salt it's usually smaller, and in an alloy it also counts how the atoms share the space.", "Our own script averages the atoms' charges, and gives any maximum of the density on a bond between two like atoms of a non-metal or metalloid to those atoms.", "Electrons between the atoms, as in an electride, count as an atom's unless the density has a maximum there.", "The remaining notes are on the crystal's structure and ground state.", "r²SCAN can give a metal moments that are too large, or that the real one lacks, and can choose the wrong order."], "values": {"mean_charges_e": {"V": 1.28, "Ge": -0.82, "N": -1.75}, "mean_basin_volumes_Å3": {"V": 9.2, "Ge": 19.0, "N": 10.1}}, "structure": {"cell": {"a": 3.001, "c": 12.208}, "sites": [["V", "4f", "1/3", "2/3", 0.5852], ["Ge", "2c", "1/3", "2/3", 0.25], ["N", "2a", 0, 0, 0]], "relaxed_in": "r²SCAN", "starting_structure": "a calculated one, made by putting other elements into a structure from the Materials Project or the Crystallography Open Database and relaxing it with the learned potential PET-OMat"}, "ground_state": {"method": "r²SCAN", "program": "our DFT code", "energy_above_hull_meV_per_atom": 48, "magnetic_order": "antiferromagnetic"}, "run_times": {"this_property": ["Our DFT code, r²SCAN single point with Bader charges (8 atoms, 1,024 k-points, spin-polarised): 1.8 min on 4 vCPUs (AMD EPYC)."]}}